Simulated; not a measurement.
{"formula": "ZrHTeCl", "space_group": "R3m", "property": "effective masses", "method": {"name": "r²SCAN+rVV10 without spin–orbit coupling or phonons, as the bare bands' conductivity masses, averaged over each edge's carriers at 300 K", "program": "The DFT code and BoltzTraP2 26.3.1", "known_error": "In our tests against HSE06 with spin–orbit coupling, r²SCAN's mean masses were 8% off for the electrons of 12 semiconductors and 13% off for the holes of nine, which were mostly too light."}, "notes": ["A carrier's mass is the harmonic mean over directions.", "The distance to the next band is the least at one k-point, among the states within 0.1 eV of the edge.", "Spin–orbit coupling on its heavy atoms can change the masses markedly.", "Coordinates of k are in the reciprocal axes of the conventional cell.", "The remaining notes are on the crystal's structure and ground state.", "The gap in r²SCAN+rVV10 is typically 20 to 30% too narrow, by our tests.", "With spin–orbit coupling a gap in r²SCAN+rVV10 is usually too narrow, so it needn't be nearer the real one than the gap without."], "structure": {"cell": {"a": 3.63, "c": 21.138}, "sites": [["Zr", "3a", 0, 0, 0], ["H", "3a", 0, 0, 0.3344], ["Te", "3a", 0, 0, 0.7609], ["Cl", "3a", 0, 0, 0.5857]], "relaxed_in": "r²SCAN+rVV10", "starting_structure": "a calculated one from the Alexandria database"}, "values": {"electron_mass_mₑ": 0.95, "electron_masses_by_direction_mₑ": {"in the ab plane": 1.1, "along c": 0.75}, "electron_density_of_states_mass_mₑ": 3.4, "effective_density_of_conduction_states_at_300_K_per_cm3": 1.6e+20, "conduction_bottom_at": "near k = (0.14, 0.14, 0)", "distance_to_the_next_conduction_band_eV": 0.37, "hole_mass_mₑ": 0.89, "hole_masses_by_direction_mₑ": {"in the ab plane": 0.7, "along c": 2.0}, "hole_density_of_states_mass_mₑ": 3.2, "effective_density_of_valence_states_at_300_K_per_cm3": 1.4e+20, "valence_top_at": "near k = (0.05, 0.05, 1.5)", "distance_to_the_next_valence_band_eV": 0.08}, "ground_state": {"method": "r²SCAN+rVV10", "program": "dft", "energy_above_hull_meV_per_atom": 0, "magnetic_order": "none"}, "run_times": {"this_property": ["r²SCAN+rVV10 single point with band energies, 7 runs (4 atoms, 196 k-points): from 5 s (bands at 80 k-points) to 11 s (bands at 320 k-points) on 4 vCPUs (AMD EPYC), summing to 59 s.", "BoltzTraP2, band interpolation and Boltzmann transport (4 atoms, 5 bands, 674 irreducible k-points): 53 s on 4 vCPUs (AMD EPYC).", "Together these used 7.5 vCPU-minutes."]}}